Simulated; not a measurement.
{"property": "XPS core-level shifts at a defect", "host": "bixbyite In₂O₃", "formula": "In2O3", "space_group": "Ia-3", "defect": "Ga on a site of In next to W on a site of In", "symbol": "Ga_In–W_In(+3)", "charge": 3, "series": ["Core-level shifts of Ga in bixbyite In₂O₃", "Core-level shifts of W in bixbyite In₂O₃", "Core-level shifts of the host's atoms around a guest on a site of In next to W on a site of In in bixbyite In₂O₃"], "method": "Every value is calculated by DFT, and not measured, in the plane-wave PAW program VASP 6.6.1. The cell has 160 sites, on a lattice from r²SCAN in our DFT code, with one mean-value k-point, a cutoff of 410 eV, a finer grid for the density than usual and the PAW files Ga_d_GW, In_d, O and W_sv. The start is the lowest state of this charge in an earlier search of many sites, shapes and spins, in r²SCAN and HSE06. Its relaxation is in the meta-GGA r²SCAN, as a closed shell. That state's bonds, charges and core levels are used to choose at most three atoms, within 5.5 Å of the defect. On that structure, r²SCAN, the screened hybrid HSE06 and the GGA PBEsol give each one's binding energy as the difference of two total energies (ΔSCF), without and with a whole core hole. Its electron leaves the cell, the valence electrons relax, and the atoms and the other core electrons are held. The hole has no spin, and there is no spin–orbit coupling. Such an energy holds a constant of the PAW file, so only its shift is given, from a reference in the same supercell. Our own code aligns each cell with the perfect one by its far atoms' core levels, and takes out the potential of a charged defect's images, as Kumagai and Oba's point charges (Phys. Rev. B 89, 195205) in the crystal's calculated static permittivity. Bader charges are from critic2, with the smooth valence density summed in the whole density's basins, so they can differ from all-electron ones. The warm-ups start from neutral atoms' density, which in a charged cell draws a harmless warning from VASP's mixer (BRMIX).", "definitions": "A positive shift is to a higher binding energy. It's that between two peaks of one sample, with one Fermi level, in the limit of few defects. A defect that moves the Fermi level also moves all the peaks together, which isn't counted. A charged defect's own potential is counted, with no screening by free carriers or by a nearby defect of the other sign. The initial-state part is from the Kohn–Sham core level in the ground state, and the screening part is the rest, which is negative where the electrons screen the hole better than at the reference. The final state is the one that an SCF with a closed shell reached, and there are no satellites, widths or intensities. Few atoms lie beside a dilute defect, so a shift doesn't show that its peak could be seen. A small v is a vacancy.", "lab_check": "This method missed its lab check, whose mark was a mean miss of 25%. On 36 shifts of a host's atom with one or two known bonds changed, r²SCAN's mean miss was 0.63 eV, or 56% of the measured shifts' mean size (59% in HSE06 and 52% in PBEsol). Of the 34 that were measured at 0.3 eV or more, it gave 33 the right sign and 1 almost no shift, but it gave the smaller shift of Si–H in silicon the wrong sign. All are lines of O, C, Si, Ge or As, so no metal's line was checked, and none was measured at a lone defect in a bulk crystal. They are of the same bond at a surface, at an interface or in a film, where its strain, screening and charge differ. Our shift was too large in 13 of the 14 where our defect was charged (mostly O–H), and too small in 15 of the 22 where it was neutral. On 6 shifts between two forms of a guest, mostly in heavily doped or implanted samples, r²SCAN's mean miss was 2.55 eV (89%), with every sign right. Most of that miss is from two shifts in SiO₂ between forms of opposite charge, which it made about 2.5 times too large.", "known_error": "In our tests in r²SCAN, a cell about twice as large moved 35 shifts at 16 charged defects by a mean 0.02 eV (1.5% of their mean size) and at most 0.08, and 12 shifts at 6 neutral ones by a mean 0.04 eV (6%) and at most 0.15, at a deep defect in silicon. A cutoff of 600 eV with harder PAW files for the light elements moved 20 shifts by a mean 0.01 eV (0.7%). Like atoms' core levels in the perfect cells differ by up to 0.04 eV, and mostly by under 0.01, so a shift of under 0.1 eV means little. Searching 61 defects again, with three times the random moves, found a lower state at 7 of their 183 stable charges (4%).", "lines": [{"line": "Ga 2p", "atom": "Ga1", "which": "the defect's own Ga", "neighbours_in_r²SCAN": "5 O at 1.89 to 2.07 Å", "Bader_charge_in_r²SCAN_e": 1.93, "against": "the line of Ga_In(0) in the same crystal", "shift_eV": {"r²SCAN": 1.13, "HSE06": 1.15, "PBEsol": 1.09}, "agreement_between_methods": "The three methods agree on the sign. They span 0.06 eV, or 5% of their mean size.", "parts_in_r²SCAN_eV": {"initial_state": 1.16, "screening": -0.03}, "alignment_and_images_included_in_r²SCAN_eV": 0.81, "reference_sites_in_r²SCAN": [{"neighbours": "6 O at 2.05 Å", "Bader_charge_e": 1.96}]}, {"line": "W 4f", "atom": "W2", "which": "the defect's own W", "neighbours_in_r²SCAN": "6 O at 1.85 to 2.11 Å", "Bader_charge_in_r²SCAN_e": 3.02, "against": "the line of W_In(+3) in the same crystal", "shift_eV": {"r²SCAN": -0.11, "HSE06": -0.12, "PBEsol": -0.1}, "agreement_between_methods": "The three methods don't settle the sign, as at least one is within 0.1 eV of zero. They span 0.02 eV, or 18% of their mean size.", "parts_in_r²SCAN_eV": {"initial_state": -0.12, "screening": 0.01}, "alignment_and_images_included_in_r²SCAN_eV": -0.09, "reference_sites_in_r²SCAN": [{"neighbours": "6 O at 1.88 to 2.11 Å", "Bader_charge_e": 3.02}]}, {"line": "O 1s", "atom": "O10", "which": "the O whose bonds the defect changes most, or one of several such, which is on or near a site of its own, 2.1 Å from the nearest part of the defect", "neighbours_in_r²SCAN": "1 Ga at 2.05 Å, 1 W at 2.10 Å, 2 In at 2.30 to 2.35 Å and 1 O at 2.56 Å", "Bader_charge_in_r²SCAN_e": -1.27, "against": "the line of O in the perfect crystal", "shift_eV": {"r²SCAN": 1.41, "HSE06": 1.46, "PBEsol": 1.32}, "agreement_between_methods": "The three methods agree on the sign. They span 0.14 eV, or 10% of their mean size.", "parts_in_r²SCAN_eV": {"initial_state": 1.49, "screening": -0.08}, "alignment_and_images_included_in_r²SCAN_eV": 0.76, "reference_sites_in_r²SCAN": [{"neighbours": "4 In at 2.13 to 2.23 Å", "Bader_charge_e": -1.29}]}], "structure_in_r²SCAN": {"shape": "One Ga lies on a 6-fold site of In, with 5 O at 1.89 to 2.07 Å. One W lies on a 6-fold site of In, with 6 O at 1.85 to 2.11 Å. Those two atoms are 3.50 Å apart. The site of In that holds Ga is of kind 2 of 2, which has 6 O at 2.13 to 2.23 Å in the perfect crystal. The site of In that holds W is of kind 2 of 2, which has 6 O at 2.13 to 2.23 Å in the perfect crystal.", "largest_force_eV_per_Å": 0.04, "triplet_above_the_closed_shell_at_this_structure_and_k_point_eV": 2.3, "nearest_and_most_shifted_atoms": {"columns": "atom, x, y and z (Å from the defect's middle), Bader charge (e), and initial-state shift (eV; Ga 2p, In 3d, O 1s and W 4f) from its own site in the perfect crystal, or for one of the defect's own atoms from its reference", "rows": ["Ga1 -1.166 1.302 0.123 +1.93 +1.16", "W2 1.166 -1.302 -0.123 +3.02 -0.12", "O3 0.677 -0.251 1.323 -1.15 +1.96", "O4 2.529 -0.461 -1.122 -1.19 +2.02", "O5 -1.955 2.239 -1.315 -1.30 +0.92", "O6 2.572 -2.191 0.773 -1.19 +1.90", "O7 0.551 -2.453 -1.512 -1.20 +1.96", "O8 0.216 2.491 0.873 -1.27 +1.14", "O9 -2.192 -0.228 0.874 -1.28 +1.16", "O10 -0.063 0.084 -1.108 -1.27 +1.49", "O11 -2.428 2.378 1.354 -1.28 +0.83", "O12 -0.011 -2.677 0.961 -1.27 +1.48", "In13 -3.231 3.746 -0.151 +1.94 +0.67", "In14 -1.048 3.708 2.378 +1.94 +0.86", "In15 -3.559 0.902 2.390 +1.94 +0.77", "In16 -1.082 -1.330 2.388 +1.95 +1.24", "In17 -1.105 -1.267 -2.651 +1.94 +1.24"]}, "references": {"Ga_In(0)": "One Ga lies on a 6-fold site of In, with 6 O at 2.05 Å. The site of In that holds Ga is of kind 1 of 2, which has 6 O at 2.18 Å in the perfect crystal.", "W_In(+3)": "One W lies on a 6-fold site of In, with 6 O at 1.88 to 2.11 Å. The site of In that holds W is of kind 2 of 2, which has 6 O at 2.13 to 2.23 Å in the perfect crystal."}, "primitive_cell_Å": ["5.0785 5.0785 5.0785", "5.0785 -5.0785 -5.0785", "-5.0785 5.0785 -5.0785"], "supercell_matrix": [[-1, 1, 0], [-1, -1, -2], [-1, -2, -1]], "nearest_image_Å": 14.4}, "run_times": ["r²SCAN relaxation in VASP, with core levels and a triplet's single point, 3 runs (160 atoms): 1,233 to 1,753 s each on 16 vCPUs (AMD EPYC, Intel Xeon).", "r²SCAN relaxation of the perfect cell in VASP, with core levels (160 atoms): 517 s on 16 vCPUs (AMD EPYC).", "r²SCAN single point in VASP, and its Bader charges in critic2, 4 runs (160 atoms): 512 to 1,469 s each on 16 vCPUs (AMD EPYC, Intel Xeon).", "r²SCAN single points without a core hole and with each, in VASP, from a semilocal warm-up, 4 runs (160 atoms): 1,145 to 3,093 s each on 16 vCPUs (AMD EPYC, Intel Xeon).", "HSE06 single point without a core hole, in VASP, from a semilocal warm-up, 4 runs (160 atoms): 1,994 to 2,797 s each on 16 vCPUs (AMD EPYC, Intel Xeon).", "HSE06 single point with a core hole, in VASP, from a semilocal warm-up, 6 runs (160 atoms): 1,771 to 3,051 s each on 16 vCPUs (AMD EPYC, Intel Xeon).", "PBEsol single points without a core hole and with each, in VASP, from a semilocal warm-up, 4 runs (160 atoms): 456 to 1,443 s each on 16 vCPUs (AMD EPYC, Intel Xeon).", "PBEsol single point without a core hole, in VASP, from a semilocal warm-up (160 atoms): 293 s on 16 vCPUs (Intel Xeon)."]}